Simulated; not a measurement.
{"formula": "Mg(CH2N5)2·4H2O", "space_group": "P-1", "property": "spin–orbit splittings at the band edges", "method": {"name": "r²SCAN with spin–orbit coupling", "program": "dft", "known_error": "In our tests on 11 semiconductors with no atom heavier than tellurium, r²SCAN's split-off energies were typically 5% under the measured ones (in Carrier and Wei, arXiv:cond-mat/0403409), while its gaps are usually too narrow, and its spin splittings have had only one test against measurement (Sakano et al., arXiv:1205.3005)."}, "notes": ["The bands, and so the gap, were made self-consistent with spin–orbit coupling, with no atom moved.", "The crystal has an inversion, which with time reversal keeps every level twofold, so no band's spins are split.", "Coordinates of k are in the reciprocal axes of the conventional cell.", "The remaining notes are on the crystal's structure and ground state.", "In a crystal of molecules, the gap in r²SCAN+rVV10 was typically 35 to 45% narrower than by G₀W₀ in our tests."], "values": {"r²SCAN_gap_without_the_coupling_eV": 4.28, "r²SCAN_gap_with_the_coupling_eV": 4.28, "valence_top_at": "zone-boundary point k = (−0.5, 0.5, 0.5)", "conduction_bottom_at": "near k = (−0.29, 0.38, 0.37)", "valence_spin_splitting_meV": 0, "valence_spin_splitting_coefficient_α_eV_Å": 0, "conduction_spin_splitting_meV": 0, "conduction_spin_splitting_coefficient_α_eV_Å": 0}, "structure": {"cell": {"a": 5.857, "b": 7.367, "c": 7.061, "alpha": 105.92, "beta": 110.98, "gamma": 107.17}, "sites": [["Mg", "1a", 0, 0, 0], ["C", "2i", 0.0298, 0.4323, 0.6957], ["O", "2i", 0.2834, 0.0297, 0.2959], ["O", "2i", 0.2868, 0.1038, 0.9015], ["N", "2i", 0.0443, 0.3179, 0.1502], ["N", "2i", 0.1549, 0.637, 0.8294], ["N", "2i", 0.1554, 0.3148, 0.6334], ["N", "2i", 0.2361, 0.6481, 0.364], ["N", "2i", 0.2745, 0.4851, 0.2639], ["H", "2i", 0.0365, 0.1971, 0.4763], ["H", "2i", 0.2455, 0.1827, 0.8116], ["H", "2i", 0.2927, 0.9019, 0.3036], ["H", "2i", 0.3446, 0.4039, 0.6594], ["H", "2i", 0.4653, 0.147, 0.4083], ["H", "2i", 0.4851, 0.182, 0.0041]], "relaxed_in": "r²SCAN+rVV10", "starting_structure": "a calculated one from the Materials Cloud three-dimensional crystals database, as copied in the data set Massive Atomic Diversity"}, "ground_state": {"method": "r²SCAN+rVV10", "program": "dft", "energy_above_hull_meV_per_atom": 137, "magnetic_order": "none"}, "notes_on_the_results": {"notes": ["Without the coupling, neither edge is a threefold level that lies clear of the other bands, so no split-off energy is given."]}, "run_times": {"this_property": ["r²SCAN single point (29 atoms, 36 k-points): 11 s on 4 vCPUs (AMD EPYC).", "r²SCAN single point (29 atoms, 175 k-points): 10 s on 16 vCPUs (AMD EPYC).", "r²SCAN single point with band energies, 3 runs (29 atoms, 36 k-points): from 6 s (bands at 47 k-points) to 10 s (bands at 156 k-points) on 16 vCPUs (AMD EPYC), summing to 22 s.", "r²SCAN+SOC single point with band energies (29 atoms, 36 k-points, with a search for the band edges over many further k-points): 12 s on 16 vCPUs (AMD EPYC).", "Together these used 12 vCPU-minutes."]}}